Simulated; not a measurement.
{"formula": "Ca3In2Si3O12", "space_group": "Ia-3d", "property": "point defect", "of": {"defect": "Mg on In's site"}, "method": {"name": "r²SCAN supercell at one k-point, searched from several starting structures in PBEsol, relaxed in VASP, given its energies by single points in our DFT code, corrected for its size, and set against HSE06's band edges", "program": "VASP 6.6.1 for the supercells' structures, with our DFT code for their energies, our DFT code for the band edges and the permittivity, and pydefect 0.10.1 for the correction", "known_error": "Twenty-four acceptors' levels were 0.26 eV from measured ones on average, and mostly too deep, and localised holes were up to 0.8 eV too deep; formation energies were 0.5 eV off for Schottky and Frenkel pairs, nearly all in halides, and a like calculation of neutral oxygen vacancies was 0.8 eV off. All those tests but the oxygen vacancies' had VASP's energies for the supercells, and not our DFT code's. The cells weren't relaxed again in our DFT code, which would usually change the energies only slightly. A capture's relaxation and emission peak are more sensitive to that."}, "notes": ["Charges from +1 to −1 were calculated, in a supercell of 80 atoms whose images lie 10.7 Å apart. There, at one mean-value k-point, away from Γ, VASP relaxed eight defect structures with PBEsol, and then, with r²SCAN, the best at each charge that the defect held. A relaxation stops, often at its first step in the second functional, once it is predicted to gain under 4 meV more in the first or 8 meV in the second, and that gain is counted. One that runs out of steps may have up to 50 meV left. The size correction (after Kumagai and Oba) uses a static permittivity of 9.6.", "The remaining notes are on the crystal's structure and ground state.", "The gap in r²SCAN is typically 20 to 30% too narrow, by our tests."], "caution": "Some of these results are doubtful; see the notes after them.", "structure": {"cell": {"a": 12.331}, "sites": [["Ca", "24c", 0.125, 0, 0.25], ["In", "16a", 0, 0, 0], ["Si", "24d", 0.375, 0, 0.25], ["O", "96h", 0.0404, 0.0528, 0.6611]], "relaxed_in": "r²SCAN", "starting_structure": "a calculated one from the Materials Project"}, "values": {"host_band_gap_eV": 5.66, "stable_charges": [0, -1], "further_charges_may_be_stable": true, "transition_levels": [{"charges": "0/-1", "above_valence_band_eV": 1.52, "below_conduction_band_eV": 4.15, "kind": "hole localised at the defect"}], "formation_energy_with_fermi_level_at_valence_band_top_eV": {"0": 1.35, "-1": 2.87}, "formation_energy_with_fermi_level_in_mid_gap_eV": 0.04, "growth_for_these_energies": {"favours_the_defect": "most", "chemical_potentials_from_elements_at_0_K_eV": {"Mg": -5.04, "In": -3.17}, "in_equilibrium_with": ["O₂ gas at 1000 K and 1 bar", "solid CaSiO₃ from the Materials Project", "solid CaMgSiO₄ from the Materials Project"]}, "unpaired_electrons": {"0": 1, "-1": 0}, "capture_of_a_carrier": {"charge_before": 0, "captures": "electron", "zero_phonon_line_eV": 4.15, "relaxation_energy_eV": 1.36, "mean_phonon_energy_meV": 68, "huang_rhys_factor": 20.0, "classical_barrier_to_nonradiative_capture_eV": 1.42, "emission_peak_if_radiative_eV": 2.78, "emission_width_at_300_K_eV": 0.77}}, "ground_state": {"method": "r²SCAN", "program": "our DFT code", "energy_above_hull_meV_per_atom": 0, "magnetic_order": "none"}, "notes_on_the_results": {"notes": ["Aligned by the mean electrostatic potential, HSE06's valence-band top lies 0.81 eV below r²SCAN's, and its conduction-band bottom 0.27 eV above r²SCAN's, whose gap is 4.59 eV with the supercell's settings. Unless it is said below, a deep level stays put while those edges move, so its depth changes by that edge's shift.", "The formation energies and levels are from single points in our DFT code with r²SCAN, at the same k-point, on the structures that VASP relaxed: the perfect cell's and the defect's at charges of +1, 0 and −1, and also as the trapped hole distorts it. The elements' energies are our DFT code's too, as the chemical potentials are. The structures, the spins, the orbitals that decide which states count and the relaxation that follows a capture are VASP's. So are r²SCAN's own gap and band edges above, and the energy by which the perfect crystal traps a carrier, which therefore compares only roughly with the energies here.", "At the level (0/−1) the hole is localised on a single O (one with 2 Ca, 1 Mg and 1 Si neighbours). Its energy is taken from the orbital that it empties, in the distorted cell with that orbital filled, since r²SCAN would spread it out, and moves with the valence-band top from r²SCAN to HSE06. It isn't known whether the defect can turn positive, since no starting structure put a second hole into the first one's distortion.", "At a charge of −1, it has 6 O at 2.10 Å, where In had 6 O at 2.15 Å. At a charge of 0 the defect has the localised hole. 70% of its orbital is on one O, with 21% in all on two more O nearby. The first O's bond to Si, of 1.63 Å, lengthens by 0.05 Å, its bond to Mg, of 2.10 Å, lengthens by 0.19 Å, and its 2 bonds to Ca, of 2.37 to 2.45 Å, lengthen by between 0.13 and 0.22 Å.", "At a charge of 0 the defect can capture an electron from the conduction-band bottom, which frees 4.15 eV. The atoms then move, by 2.2 amu^½ Å in mass-weighted distance, and give 1.36 eV to phonons, so the emission peaks at 2.78 eV. Of that relaxation, 0.39 eV is the correction for the cell's size, mostly for the ions' polarisation beyond it. The motion and its forces are only those within the cell. By the forces that set off that motion, the phonons' mean energy is 68 meV, and so the Huang–Rhys factor is 20. That makes the band 0.72 eV wide at half its height in the cold, and 0.77 eV at 300 K. The two states' parabolas cross 1.4 eV up, which is the classical barrier to capture without light. Any error in HSE06's gap passes into these energies. Stiff modes rule the phonons' mean energy, so the Huang–Rhys factor is a lower bound. In our tests in GaN, this method's emission peaks were 0.15 to 0.9 eV too low.", "By this method a hole also traps itself in the perfect crystal, by 0.88 eV, so no more than the rest of its depth binds it to the defect.", "O₂ is taken as no richer than at 1000 K and 1 bar, and all else is at 0 K. With the Fermi level less than 2.79 eV below the conduction-band bottom its energy is below zero, so it would form until it had pushed the Fermi level back.", "Only the nearest neighbours are listed, so longer bonds may be left out. HSE06 often makes so wide a gap too narrow, by a few tenths of an eV or, in the widest, by over 2 eV, so levels may lie further from one edge or both than is given, and one just inside the true gap may be missed. The edges' error also passes into the formation energies of charged states, and of those with a shallow or localised carrier."]}, "run_times": {"this_property": ["Our DFT code, r²SCAN single point (80 atoms, 3×3×3 k-mesh): 11 s on 16 vCPUs (AMD EPYC).", "Our DFT code, HSE06 single point (80 atoms, 2×2×2 k-mesh): 2.9 min on 32 vCPUs (AMD EPYC).", "Our DFT code, r²SCAN single point with band energies (80 atoms, 3×3×3 k-mesh, bands at 4 k-points): 12 s on 16 vCPUs (AMD EPYC).", "Our DFT code, r²SCAN DFPT Γ-point phonons, permittivity and Born charges with their ground state (80 atoms, 3×3×3 k-mesh, further k-points of its own for the field's response): 5.4 min on 16 vCPUs (AMD EPYC).", "pydefect, finite-size charge corrections, 15 runs: 2 to 4 s each on 4 vCPUs (AMD EPYC), summing to 38 s.", "Our DFT code, r²SCAN single point, 5 runs (80 atoms, 1 k-point): from 14 s to 1.9 min (both of those: charged cell) on 4 vCPUs (Intel Xeon), summing to 4.4 min.", "Our DFT code, r²SCAN single point with band energies, 2 runs (80 atoms, 3×3×3 k-mesh, bands at 11 k-points): 3.5 to 5.2 min each on 4 vCPUs (Intel Xeon).", "Its runs, timed or not, include those on the perfect crystal, and any on an element, but not those behind its hull of competing phases."]}}